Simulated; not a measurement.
{"formula": "La8As3Se4", "space_group": "C2/m", "property": "electric field gradients and quadrupole couplings", "method": {"name": "r²SCAN+rVV10", "program": "dft", "known_error": "In our tests on 74 crystals, 83 quadrupole couplings of various elements lay typically 10% from the measured ones, and within 25% four times in five, though small ones can be far off."}, "notes": ["The gradients are for atoms at rest. Vzz is the tensor's principal value of largest size. A coupling is the size of eQVzz/h, for the isotope's tabulated quadrupole moment Q (Stone, IAEA, INDC(NDS)-0833, 2021). A site's number counts its element's sites in the structure's order."], "caution": "Some of these results are doubtful; see the notes after them.", "structure": {"cell": {"a": 12.16, "b": 12.189, "c": 8.617, "beta": 134.89}, "sites": [["La", "4g", 0, 0.2473, 0], ["La", "4h", 0, 0.2489, 0.5], ["La", "4i", 0.2449, 0, 0.9949], ["La", "4i", 0.2493, 0, 0.4951], ["As", "2a", 0, 0, 0], ["As", "4f", 0.25, 0.25, 0.5], ["Se", "2b", 0, 0.5, 0], ["Se", "2c", 0, 0, 0.5], ["Se", "4e", 0.25, 0.25, 0]], "relaxed_in": "r²SCAN+rVV10", "starting_structure": "a calculated one from the Alexandria database"}, "values": {"sites": {"La1": {"Vzz_1e21_V_per_m2": -4.98, "asymmetry": 0.91, "isotope": "139La", "quadrupole_coupling_size_MHz": 24.8, "highest_NQR_line_MHz": 4.84}, "La2": {"Vzz_1e21_V_per_m2": -8.73, "asymmetry": 0.46, "isotope": "139La", "quadrupole_coupling_size_MHz": 43.5, "highest_NQR_line_MHz": 9.11}, "La3": {"Vzz_1e21_V_per_m2": -4.6, "asymmetry": 0.69, "isotope": "139La", "quadrupole_coupling_size_MHz": 22.9, "highest_NQR_line_MHz": 4.67}, "La4": {"Vzz_1e21_V_per_m2": 8.72, "asymmetry": 0.66, "isotope": "139La", "quadrupole_coupling_size_MHz": 43.4, "highest_NQR_line_MHz": 8.87}, "As1": {"Vzz_1e21_V_per_m2": 0.8, "asymmetry": 0.08, "Vzz_axis": "at 24° to its shortest bond (to La)", "isotope": "75As", "quadrupole_coupling_size_MHz": 5.98, "highest_NQR_line_MHz": 3.0}, "As2": {"Vzz_1e21_V_per_m2": -0.71, "asymmetry": 0.63, "Vzz_axis": "at 81° to its shortest bond (to La)", "isotope": "75As", "quadrupole_coupling_size_MHz": 5.34, "highest_NQR_line_MHz": 2.84}, "Se1": {"Vzz_1e21_V_per_m2": 0.8, "asymmetry": 0.45}, "Se2": {"Vzz_1e21_V_per_m2": 0.74, "asymmetry": 0.69}, "Se3": {"Vzz_1e21_V_per_m2": 1.18, "asymmetry": 0.9}}}, "ground_state": {"method": "r²SCAN+rVV10", "program": "dft", "energy_above_hull_meV_per_atom": 48, "magnetic_order": "none"}, "notes_on_the_results": {"notes": ["At As2, a coarser mesh of k-points changes the gradient by 8%.", "By Löwdin's projections, As1's p orbital along the axis of Vzz holds 1.31 electrons, and the two across it 1.31 each on average; As2's p orbital along the axis of Vzz holds 1.32 electrons, and the two across it 1.32 each on average. These counts move charge from anions to cations, so they compare only between sites with like neighbours, and to about 0.03 electron. In our tests an imbalance of under 0.2 electron followed the gradient poorly.", "At La1, La2, La3, La4, Se1, Se2 and Se3, a coarser mesh of k-points may change the gradient by up to a quarter, or by 0.04 × 10²¹ V/m² where it is small.", "Where the asymmetry is near 1, Vzz's sign and axis say little."]}, "run_times": {"this_property": ["r²SCAN+rVV10 single point with electric field gradients, 2 runs (15 atoms): 27 s (192 k-points) and 53 s (432 k-points) on 16 vCPUs (Intel Xeon).", "r²SCAN+rVV10 single point (15 atoms, 192 k-points): 38 s on 16 vCPUs (Intel Xeon).", "Together these used 31 vCPU-minutes."]}}